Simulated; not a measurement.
{"formula": "LuCuSn", "space_group": "P6_3mc", "property": "orbital make-up of the electronic states", "method": {"name": "r²SCAN, with Löwdin's projections of the states", "program": "our DFT code", "known_error": "In our tests on 61 crystals, our DFT code and VASP agreed within 0.05 eV on a centre and 1 point on a share nine times in ten, but another choice of orbitals often changes a share by 10 to 60% of itself, and typically moves a centre by 0.1 eV, or by 0.3 for an early metal's d and 0.7 for a metal's p."}, "notes": ["Our DFT code projects the states on free atoms' orbitals, made orthogonal by Löwdin's method, and our own script averages over energy, so counts and shares are approximate.", "A shell's centre is the mean energy of the middle 80% of its filled states, over all its element's atoms, and its marks are the means around their 10% and 90% points. Its count includes its share of the bonds, so a formally empty shell has one too.", "Energies are from the Fermi level, and states are counted down to −12 eV, or −17 for Lu 5d, Sn 5s and Sn 5p. A shell may have gaps between its marks, so its centre is a mean and needn't be a level. Weight in a distant band can pull a mark far out, and the centre too.", "Densities of states are of both spins, and are converged to about 5%, except beside narrow peaks and in dips. Those at the Fermi level are averaged over about 0.1 eV, so beside a steep edge they take in its tail.", "The rest of the states lies in shells that aren't named, such as most elements' outer s, or in no orbital, as between the atoms. Most metals' empty p shells aren't projected on, so their neighbours' counts and shares take in part of that weight.", "The d shell of Lu is wide enough to take in part of the neighbours' states, so its weight in the filled states and at the Fermi level can be too high.", "r²SCAN puts Lu's filled 4f levels too high, so their centre is too shallow.", "These states are calculated without spin–orbit coupling, which would split Lu 4f and Sn 5p.", "The remaining notes are on the crystal's structure and ground state.", "A real form can lie above another if it is made at high pressure or temperature. DFT can also misrank two forms, as r²SCAN puts rutile above anatase, and hcp Co above bcc."], "values": {"filled_shells": {"Lu 5d": {"electrons_per_atom": 2.3, "centre_eV": -2.93, "lower_mark_eV": -7.4, "upper_mark_eV": -0.8}, "Lu 4f": {"electrons_per_atom": 14.0, "centre_eV": -5.42, "lower_mark_eV": -5.5, "upper_mark_eV": -5.4}, "Cu 3d": {"electrons_per_atom": 9.7, "centre_eV": -3.59, "lower_mark_eV": -4.2, "upper_mark_eV": -2.8}, "Sn 5s": {"electrons_per_atom": 1.3, "centre_eV": -8.19, "lower_mark_eV": -9.4, "upper_mark_eV": -4.2}, "Sn 5p": {"electrons_per_atom": 3.3, "centre_eV": -2.95, "lower_mark_eV": -5.3, "upper_mark_eV": -1.2}}, "states_at_the_fermi_level_per_eV_per_atom": 0.12, "mean_states_per_eV_per_atom_in_ranges_from_the_fermi_level": {"−1.5 to 0 eV": 0.38, "−0.3 to 0 eV": 0.093, "0 to 0.3 eV": 0.16, "0 to 1.5 eV": 0.35}, "shares_at_the_fermi_level_percent": {"Lu 5d": 57, "Sn 5p": 21, "Cu 3d": 11, "Sn 5s": 1, "the rest": 10}, "states_at_the_fermi_level_per_eV_per_atom_of_its_element": {"Lu 5d": 0.21, "Lu 4f": 0.0, "Cu 3d": 0.038, "Sn 5s": 0.004, "Sn 5p": 0.076}}, "structure": {"cell": {"a": 4.457, "c": 7.114}, "sites": [["Lu", "2a", 0, 0, 0], ["Cu", "2b", "1/3", "2/3", 0.1679], ["Sn", "2b", "1/3", "2/3", 0.7689]], "relaxed_in": "r²SCAN", "starting_structure": "a calculated one from the Materials Project"}, "ground_state": {"method": "r²SCAN", "program": "our DFT code", "energy_above_hull_meV_per_atom": 14, "magnetic_order": "none"}, "notes_on_the_results": {"notes": ["Within 1.5 eV of the Fermi level the density of states, per eV and atom and averaged over about 0.1 eV, is highest (0.90) at the lower end of that range. Within 1.5 eV of the Fermi level it is lowest (0.086) at −0.20 eV.", "The remaining notes are on the crystal's structure and ground state.", "The crystal lies 14 meV per atom above another structure of this formula, one built by analogy with a form of LuAuSn, in space group F-43m."]}, "run_times": {"this_property": ["Our DFT code, r²SCAN single point with density of states (6 atoms, 405 k-points, 2,601-point k-mesh for the density of states): 56 s on 4 vCPUs (AMD EPYC)."]}}